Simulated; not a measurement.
{"formula": "BiMn(AsO4)2", "space_group": "Imm2", "property": "relaxed structure and formation energy", "method": {"name": "r²SCAN", "program": "dft", "known_error": "On oxides and halides in our tests, it missed measured formation enthalpies by 0.07 eV per atom and volumes by 1% on average. Its competing phases and elements may have used any of our builds. Put on one zero, their energies agreed within 0.13 meV per atom in nine of ten, but about one magnetic run in fifty ended in another state."}, "notes": ["A learned potential took the relaxation's first steps, and DFT finished it. No distortion of lower symmetry was looked for, except any that an order of spins or orbitals brings, so the crystal may be unstable against one.", "The values with spin–orbit coupling rest on a further run, with no atom moved and the spins started along c. All the others leave it out. In our tests on four compounds of Pb, formation energies lay 0.12 eV per atom below measured enthalpies on average without the coupling, and 0.03 below with it.", "The hull is built from a list of measured and predicted phases of these elements, in the same method. Most of those were relaxed by a learned potential and then loosely by DFT, which in a few left the potential's cell as it was.", "In our tests the cohesive energies of 22 transition metals missed by 0.4 eV per atom on average, and a compound carries its elements' errors in proportion.", "Without spin–orbit coupling, which lowers free atoms of Tl, Pb, Bi and Po, the cohesive energy is too high.", "The states at the Fermi level are averaged over about 0.1 eV.", "A label such as As1 counts that element's sites, in the structure's order.", "Our list of phases has no other structure of this formula, so none was compared.", "Without a U, r²SCAN can turn an insulating oxide or halide with moments into a metal.", "r²SCAN can give a metal moments that are too large, or that the real one lacks, and can choose the wrong order."], "structure": {"cell": {"a": 6.866, "b": 6.992, "c": 6.33}, "sites": [["Bi", "2a", 0, 0, 0], ["Mn", "2b", 0, 0.5, 0.2185], ["As", "2a", 0, 0, 0.4941], ["As", "2b", 0, 0.5, 0.7433], ["O", "4c", 0.1901, 0, 0.6696], ["O", "4c", 0.3204, 0, 0.064], ["O", "4d", 0, 0.1869, 0.3232], ["O", "4d", 0, 0.3235, 0.9276]], "relaxed_in": "r²SCAN", "before_relaxation": {"source": "a calculated one from the Alexandria database", "space_group": "I-4m2", "cell": {"a": 7.103, "c": 6.359}, "sites": [["Bi", "2a", 0, 0, 0], ["Mn", "2c", 0, 0.5, 0.25], ["As", "2b", 0, 0, 0.5], ["As", "2d", 0, 0.5, 0.75], ["O", "8i", 0.1841, 0, 0.6788], ["O", "8i", 0.3221, 0, 0.0651]]}}, "values": {"formation_energy_eV_per_atom": -1.37, "energy_above_hull_meV_per_atom": 169, "cohesive_energy_eV_per_atom": 4.2, "band_gap_eV": 0.0, "states_at_fermi_level_per_eV_per_atom": 0.25, "unenhanced_sommerfeld_coefficient_mJ_per_K2_per_mol_of_atoms": 0.58, "density_g_per_cm3": 5.92, "volume_Å3_per_atom": 12.66, "magnetic_order": "antiferromagnetic", "kind_of_order_is_decided_in_this_method": true, "net_moment_μB_per_formula_unit": 0.0, "formation_energy_with_spin_orbit_eV_per_atom": -1.322, "band_gap_with_spin_orbit_eV": 0.0, "states_at_fermi_level_with_spin_orbit_per_eV_per_atom": 0.25, "dimensions_of_bonding": 3, "is_polar": true, "nearest_neighbours_Å": {"As–O": 1.68, "Mn–O": 2.15, "Bi–O": 2.24}, "neighbours": {"Bi": "8 O at 2.24 to 2.47 Å", "Mn": "8 O at 2.15 to 2.51 Å", "As1 and As2": "4 O at 1.68 to 1.71 Å [AsO₄ tetrahedron, angles 93 to 118°]", "O1, O3 and O4": "1 As at 1.70 to 1.71 Å, 1 Mn at 2.15 to 2.29 Å and 1 Bi at 2.31 to 2.47 Å", "O2": "1 As at 1.68 Å, 1 Bi at 2.24 Å (As–O–Bi 148°) and 1 Mn at 2.51 Å"}, "shortest_distances_of_other_pairs_Å": {"Bi–Mn": 3.76}, "lowest_mixture_of_other_formulas": [{"formula": "BiAsO4", "space_group": "I4_1/a", "share_of_atoms": 0.5, "formation_energy_eV_per_atom": -1.43, "structure_is_from": "the Materials Project"}, {"formula": "MnAsO4", "space_group": "P2_1/c", "share_of_atoms": 0.5, "formation_energy_eV_per_atom": -1.649, "structure_is_from": "the Materials Project"}], "energy_above_that_mixture_meV_per_atom": 169}, "notes_on_the_results": {"notes": ["In r²SCAN+U the crystal comes out ferromagnetic instead.", "The crystal's relaxation began in space group I-4m2 with 12 atoms in the primitive cell, and didn't keep that symmetry.", "Through its 8 O, Bi shares edges with 4 Mn and 2 As, and corners with 4 As. Through its 8 O, Mn shares edges with 4 Bi and 2 As, and corners with 4 As. Through its 4 O, As1 shares edges with 2 Bi, and corners with 4 Mn. Through its 4 O, As2 shares edges with 2 Mn, and corners with 4 Bi.", "The formation energy is relative to rhombohedral Bi, antiferromagnetic δ-Mn (lower in r²SCAN than its usual form), black As (not its usual form) and O₂ molecules.", "The starting structure's symmetry leaves electrons in a partly filled degenerate level, so strains that split it were tried too, and led to this state.", "Its Fermi level lies about 0.4 eV below a gap of about 3.1 eV, with 2 holes between them for every 24 atoms."]}, "run_times": {"relaxation_and_ground_state": ["The learned potential PET-OMat, first guess at the structure, which DFT may not use (12 atoms): 9 s on 4 vCPUs (Intel Xeon).", "r²SCAN single point, 16 runs (spin-polarised): from 13 s (12 atoms, 72 k-points, light settings) to 48 s (24 atoms, 54 k-points, light settings) on 4 vCPUs (Intel Xeon), summing to 7.3 min.", "r²SCAN single point, 11 runs (spin-polarised): from 9 s (24 atoms, 96 k-points, light settings) to 45 s (48 atoms, 64 k-points, light settings) on 16 vCPUs, summing to 3.1 min.", "r²SCAN relaxation, 3 runs (spin-polarised): from 14 s (12 atoms, 256 k-points, 6 steps) to 32 s (12 atoms, 256 k-points, 9 steps) on 16 vCPUs (AMD EPYC), summing to 66 s.", "r²SCAN single point with band energies (24 atoms, 300 k-points, bands at 158 k-points, spin-polarised): 62 s on 16 vCPUs (AMD EPYC).", "r²SCAN single point with density of states (24 atoms, 54 k-points, 432-point k-mesh for the density of states, spin-polarised): 34 s on 16 vCPUs (AMD EPYC).", "r²SCAN+SOC single point with density of states (24 atoms, 54 k-points, 432-point k-mesh for the density of states): 71 s on 16 vCPUs (AMD EPYC).", "Together these used 2.4 vCPU-hours."]}}